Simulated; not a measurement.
{"formula": "Sr6Sc2Al4O15", "space_group": "C2", "property": "refractive index and optical absorption", "method": {"name": "r²SCAN by independent particles, moved to HSE06's gap, without excitons, local fields, phonons or spin–orbit coupling", "program": "dft", "known_error": "In our tests on 54 crystals with direct gaps over 1.2 eV, it missed the refractive index measured below the gap by 3% on average, while Abbe numbers were about a quarter too high, and absorption near the edge was often only half the measured."}, "notes": ["The remaining notes are on the crystal's structure and ground state.", "The gap in r²SCAN is typically 20 to 30% too narrow, by our tests."], "values": {"refractive_index_at_long_wavelengths": 1.79, "electronic_permittivity": 3.22, "refractive_index_at_589_nm": 1.82, "refractive_index_at_589_nm_by_polarisation": {"at 24° from c": 1.81, "along b": 1.81, "at 23° from a": 1.83}, "birefringence_at_long_wavelengths": 0.018, "birefringence_at_589_nm": 0.018, "abbe_number": 47, "onset_of_direct_absorption_at_1_per_μm_eV": 6.07, "onset_above_band_gap_eV": 0.29, "onset_of_direct_absorption_at_10_per_μm_eV": 6.52, "direct_absorption_at_589_nm_per_μm": 0, "efficiency_of_an_ideal_solar_cell_0.5_μm_thick_by_direct_absorption_percent": 0.0}, "structure": {"cell": {"a": 17.215, "b": 5.626, "c": 7.559, "beta": 91.33}, "sites": [["Sr", "2a", 0, 0, 0], ["Sr", "2b", 0, 0.9401, 0.5], ["Sr", "4c", 0.1621, 0.5464, 0.9722], ["Sr", "4c", 0.1736, 0.5268, 0.4983], ["Sc", "4c", 0.1583, 0.0263, 0.2489], ["Al", "4c", 0.0153, 0.5007, 0.2283], ["Al", "4c", 0.1923, 0.0352, 0.7552], ["O", "2a", 0, 0.4846, 0], ["O", "4c", 0.0549, 0.2225, 0.2779], ["O", "4c", 0.0707, 0.6064, 0.6894], ["O", "4c", 0.0874, 0.7222, 0.2537], ["O", "4c", 0.1401, 0.03, 0.9535], ["O", "4c", 0.1616, 0.0296, 0.5303], ["O", "4c", 0.2383, 0.3012, 0.2278], ["O", "4c", 0.2472, 0.3006, 0.7664]], "relaxed_in": "r²SCAN", "starting_structure": "a guess, made by putting other elements into another crystal's structure, and relaxing or resizing it with learned potentials"}, "ground_state": {"method": "r²SCAN", "program": "dft", "energy_above_hull_meV_per_atom": 0, "magnetic_order": "none"}, "notes_on_the_results": {"notes": ["Every transition is moved up by 0.97 eV, which makes the least direct gap 5.82 eV, as in HSE06. The band gap in HSE06 is 5.78 eV, and without phonons nothing is absorbed between the two.", "The transition across r²SCAN's least direct gap, at Γ, is weak: its Kane energy 2|p|²/m is 0.24 eV, as a mean over polarisations. The first transition at that point whose mean Kane energy is 1 eV or more lies 0.29 eV higher.", "Some polarisation reaches 1 per μm at 6.02 eV, and at 6.21 eV all of them do, a spread of 0.19 eV. The first polarisation lies along b and the last at 40° from a, 90° apart.", "Up to 13 eV, the mean ε₂, smoothed, has a peak of 4.5 at 9.9 eV.", "The onsets share the error of HSE06's gap. In our tests on crystals other than halides to which it gave 4 to 6 eV, HSE06 missed 14 measured band gaps by 0.4 eV on average, nearly always too narrow, and 28 edges of absorption by as much, either way."]}, "run_times": {"this_property": ["HSE06 single point with band energies (27 atoms, 15 k-points, bands at 6 k-points): 49 s on 16 vCPUs (AMD EPYC).", "r²SCAN single point with independent-particle optics, 2 runs (27 atoms, 50 k-points): 67 s (1 k-point for the optics, 91 empty bands) and 22 min (120 empty bands) on 4 vCPUs (AMD EPYC).", "Together these used 1.7 vCPU-hours."]}}